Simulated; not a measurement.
{"material": "amorphous SiO₂/largely crystalline HfO₂ with an oxide layer of Al, at 10.9×10¹⁴ cations/cm²", "family": "thinner and thicker dipole layers between amorphous silica and largely crystalline hafnia", "design": {"dopant": "Al", "codopant": null, "share": 50, "cations": 12}, "added_cations_1e14_per_cm2": {"Al": 10.88}, "method": "Learned potentials made this structure. NEP89 quenched the two films, and PET-MAD relaxed them, and then, with every mass set to 25 u, melted the middle of the stack at 5000 K, held it at 3200 K for 4.5 ps, cooled it to 1400 K in 9 ps and then to 100 K, and relaxed it. r²SCAN at 500 eV (PAW, Γ point, dipole correction) then relaxed it for up to 12 steps, towards 0.12 eV/Å. Atoms tagged 0 stayed where the potentials put them, and those tagged 2 moved as one body. The undoped stacks' and crystalline oxides' values were calculated beforehand in the DFT code, with the same PAW files. A threshold shift is the vacuum step of a blank, which is the same stack with a layer of HfO₂, less this stack's. The blank's layer has as many cations as this one. What HSE06 adds to the blank is taken from a blank with eight. No cell was tested for whether bonds still join the silica to the hafnia.", "check_against_measurements": "At this dose the method failed its check. With La, Al and Y, mean shifts from the blank were 0.37 V off, where predicting no shift gives 0.29, though the three came out in the measured order. From the stack with no layer, which wasn't the check's zero, they were 0.20 V off. The measured values were interpolated or scaled from other doses, and the other elements and quantities are unchecked at this one. Measured with Al alone, in other stacks: +40 mV for each 10¹⁴/cm² (Suarez-Segovia et al., IEEE Electron Device Letters), and +0.12 V for 0.56 nm of its oxide (Zheng et al., IEEE Transactions on Electron Devices, 2022).", "limits": "There is no silicon channel, gate metal or fixed charge, and the layer was put at the interface by hand. The potentials have no explicit long-range electrostatics. PET-MAD's energies favour large dipoles more than r²SCAN's do, so it probably exaggerates differences between layers. The slab's free faces can set its gap. The melt's height is fixed by an assumed volume for each oxide, which the added thickness mostly repeats.", "note": "This is one small glass. Its step scatters from glass to glass by 0.6 to 1.2 V, depending on the layer, so only the mean of many is a prediction. A state's shares are as the DFT code divides it among the atoms, and another division would give other shares.", "zero_of_the_shifts": "The blank only adds HfO₂ to HfO₂, which should shift nothing, yet its vacuum step lies 0.41 ± 0.05 V from that of the stack with no layer, for an unknown cause. So the zero of these shifts is unsure by about that much, and those from the blank were mostly more negative than the measured ones.", "threshold_shift_of_all_cells_V": {"mean": 0.295, "standard_error": 0.088, "cells": 125, "mean_from_the_stack_with_no_layer": 0.718}, "r2SCAN": {"vacuum_step_hafnia_less_silica_eV": -1.73, "slab_gap_eV": 4.449, "highest_filled_state_shares": {"O": 0.95, "Si": 0.0, "Hf": 0.03, "Al": 0.02}, "lowest_empty_state_shares": {"O": 0.42, "Si": 0.0, "Hf": 0.56, "Al": 0.02}, "threshold_shift_V": 0.473, "largest_force_left_eV_per_angstrom": 0.082, "dopants": {"Al": {"effective_coordination_number": 4.06, "oxygen_bond_angstrom": 1.782, "share_of_its_oxygens_on_Si": 0.3, "share_of_its_oxygens_on_Hf": 0.5}}, "Si_O_Si_bridges": 43, "oxygens_on_one_Si": 10, "O_O_bonds": 0}, "HSE06_on_that_structure": {"vacuum_step_hafnia_less_silica_eV": -1.869, "slab_gap_eV": 5.515}, "structure_from_the_learned_potentials": {"cell_angstrom": [10.5, 10.5, 30.0], "elements": "O Si Si O O Si Si O O Si O O Si O O O O O Si O O O O O O O O O Si O O Si O O O Si Si O O O Si O O O Si O O Si O O Si Si Si O Si O O O O Si O O Si Si Si O Si Si O O O O Hf Hf O Hf Hf O O O Hf Hf O O O O O O O O O O Hf O O O Hf Hf Hf O O O O O O Hf O Hf O O O O O O O O O Hf Hf Hf O O O Hf O O O Hf O O Hf Hf Hf O O Hf O O Hf O O Hf O Hf O Al O O O O O O Al Al Al O O O O O Al O Al Al Al Al O O Al O O Al Al O", "tags": "100010111110100100110000101010101110111100001000010111000110101000100110121112112212122212122221121221112221121211222221211111121211212222111122111111111111111111111111111111", "positions_angstrom": [[10.105, 10.201, 10.587], [2.773, 7.508, 6.376], [5.548, 6.995, 7.18], [3.584, 1.217, 8.121], [3.373, 0.592, 10.786], [3.217, 6.475, 8.887], [9.935, 4.944, 10.949], [2.219, 2.225, 12.482], [3.809, 8.689, 10.862], [4.235, 10.021, 11.65], [7.716, 2.669, 9.419], [2.497, 7.604, 7.976], [5.06, 9.447, 14.421], [8.548, 8.969, 6.218], [0.393, 4.509, 6.955], [0.541, 0.211, 12.971], [6.854, 7.806, 7.692], [10.115, 5.268, 9.318], [3.692, 1.762, 9.715], [4.39, 3.097, 15.693], [9.142, 8.653, 8.789], [6.147, 5.694, 6.419], [2.276, 0.732, 5.989], [8.913, 0.657, 7.756], [0.561, 3.804, 11.18], [10.33, 0.14, 5.611], [2.215, 1.097, 14.756], [8.212, 4.478, 7.662], [1.22, 1.576, 13.513], [4.796, 1.503, 5.839], [8.569, 4.39, 11.698], [2.027, 4.667, 6.909], [2.798, 6.504, 10.427], [8.886, 7.988, 18.584], [5.252, 2.055, 10.004], [0.05, 9.358, 9.209], [6.197, 3.299, 9.638], [3.977, 9.759, 13.239], [5.796, 10.405, 11.736], [1.161, 8.44, 9.949], [6.69, 4.342, 7.119], [7.545, 0.778, 5.495], [4.416, 7.71, 6.224], [2.776, 3.269, 6.499], [7.16, 0.717, 11.623], [5.593, 3.934, 8.262], [2.401, 5.958, 5.941], [9.656, 5.201, 7.77], [9.346, 6.672, 7.16], [7.063, 2.236, 12.127], [8.824, 0.057, 6.223], [2.101, 3.588, 11.601], [9.827, 10.031, 12.178], [9.556, 8.615, 13.069], [1.202, 10.078, 6.316], [2.55, 5.073, 8.397], [4.798, 6.534, 8.541], [10.234, 6.307, 11.699], [2.895, 3.101, 10.225], [6.364, 1.635, 6.252], [6.179, 4.34, 10.863], [6.475, 1.238, 7.834], [7.087, 3.886, 12.159], [3.366, 1.736, 6.606], [7.773, 1.135, 8.818], [0.888, 9.844, 7.907], [2.342, 7.971, 10.954], [8.456, 7.984, 7.484], [6.737, 3.186, 6.007], [2.541, 4.737, 12.667], [7.633, 0.26, 10.132], [1.851, 8.677, 5.723], [4.728, 3.558, 20.308], [4.612, 2.16, 24.079], [7.55, 10.012, 18.576], [8.034, 8.885, 20.221], [4.568, 8.418, 20.407], [2.861, 1.012, 24.503], [3.98, 5.568, 15.108], [9.267, 8.16, 15.727], [2.859, 10.078, 22.976], [6.365, 10.076, 22.974], [2.921, 4.387, 20.851], [4.612, 3.413, 22.497], [9.646, 3.578, 16.517], [6.364, 8.703, 24.444], [9.862, 8.702, 24.455], [8.123, 8.665, 22.493], [7.775, 10.056, 15.833], [2.86, 6.264, 24.504], [6.299, 9.942, 20.838], [4.612, 0.688, 22.688], [9.86, 4.822, 22.98], [8.112, 5.941, 22.684], [6.363, 1.011, 24.502], [4.291, 6.902, 17.895], [7.985, 3.694, 20.37], [4.612, 7.411, 24.076], [3.323, 5.153, 17.108], [1.104, 8.665, 22.493], [8.114, 3.415, 22.496], [9.876, 9.488, 20.798], [8.073, 5.217, 18.698], [6.337, 1.737, 17.401], [1.111, 0.692, 22.687], [2.859, 4.824, 22.982], [4.611, 5.938, 22.69], [1.167, 3.752, 20.195], [4.465, 9.667, 18.76], [6.364, 3.453, 24.45], [7.864, 2.255, 15.427], [8.114, 0.692, 22.684], [6.425, 2.261, 20.392], [0.205, 6.618, 19.873], [1.111, 3.413, 22.5], [2.858, 8.704, 24.444], [6.362, 6.263, 24.503], [8.114, 2.158, 24.078], [6.362, 4.825, 22.979], [7.719, 3.418, 17.174], [4.613, 8.663, 22.493], [4.734, 4.512, 18.546], [0.043, 2.534, 14.007], [6.0, 0.731, 19.158], [2.884, 9.946, 20.888], [1.268, 1.871, 19.766], [2.861, 0.602, 17.044], [8.114, 7.411, 24.075], [9.846, 4.33, 20.834], [9.858, 3.45, 24.454], [1.162, 8.248, 20.384], [3.153, 8.481, 17.188], [1.108, 7.412, 24.077], [2.098, 6.776, 16.859], [9.859, 6.259, 24.505], [9.862, 10.073, 22.978], [9.862, 1.008, 24.505], [1.11, 5.939, 22.689], [6.216, 6.297, 18.148], [6.317, 4.765, 20.849], [6.344, 7.476, 19.898], [2.586, 0.533, 19.207], [2.862, 3.453, 24.455], [1.111, 2.158, 24.082], [10.338, 0.856, 16.279], [0.333, 7.293, 12.931], [4.285, 8.726, 15.621], [1.436, 8.943, 15.983], [1.784, 8.066, 12.432], [10.208, 6.096, 17.051], [8.356, 0.135, 12.597], [6.816, 7.654, 17.001], [6.778, 0.957, 15.878], [8.215, 8.932, 14.459], [1.353, 0.162, 16.073], [6.414, 4.826, 16.466], [1.831, 4.369, 15.719], [6.401, 4.339, 13.549], [8.452, 2.632, 18.823], [4.153, 1.783, 19.432], [2.331, 5.339, 14.296], [1.695, 9.224, 18.66], [9.515, 6.37, 18.626], [5.389, 4.434, 14.99], [3.747, 1.502, 15.667], [0.529, 4.554, 16.852], [1.607, 4.342, 18.269], [6.488, 8.826, 13.994], [9.65, 2.169, 15.428], [0.894, 6.528, 14.426], [5.225, 0.54, 15.096], [0.461, 7.402, 15.977], [8.117, 8.824, 17.143], [2.963, 7.344, 20.446]]}, "structure_after_r2SCAN": {"cell_angstrom": [10.5, 10.5, 30.0], "elements": "O Si Si O O Si Si O O Si O O Si O O O O O Si O O O O O O O O O Si O O Si O O O Si Si O O O Si O O O Si O O Si O O Si Si Si O Si O O O O Si O O Si Si Si O Si Si O O O O Hf Hf O Hf Hf O O O Hf Hf O O O O O O O O O O Hf O O O Hf Hf Hf O O O O O O Hf O Hf O O O O O O O O O Hf Hf Hf O O O Hf O O O Hf O O Hf Hf Hf O O Hf O O Hf O O Hf O Hf O Al O O O O O O Al Al Al O O O O O Al O Al Al Al Al O O Al O O Al Al O", "tags": "100010111110100100110000101010101110111100001000010111000110101000100110121112112212122212122221121221112221121211222221211111121211212222111122111111111111111111111111111111", "positions_angstrom": [[10.131, 10.241, 10.552], [2.773, 7.508, 6.376], [5.548, 6.995, 7.18], [3.584, 1.217, 8.121], [3.425, 0.56, 10.768], [3.217, 6.475, 8.887], [10.001, 4.901, 10.927], [2.31, 2.189, 12.409], [3.845, 8.664, 10.759], [4.294, 9.964, 11.589], [7.738, 2.666, 9.405], [2.497, 7.604, 7.976], [5.178, 9.28, 14.295], [8.548, 8.969, 6.218], [0.393, 4.509, 6.955], [0.625, 0.146, 12.908], [6.854, 7.806, 7.692], [10.115, 5.268, 9.318], [3.736, 1.734, 9.697], [4.537, 2.932, 15.546], [9.142, 8.653, 8.789], [6.147, 5.694, 6.419], [2.276, 0.732, 5.989], [8.913, 0.657, 7.756], [0.622, 3.75, 11.119], [10.33, 0.14, 5.611], [2.342, 0.987, 14.636], [8.212, 4.478, 7.662], [1.327, 1.507, 13.429], [4.796, 1.503, 5.839], [8.645, 4.332, 11.658], [2.027, 4.667, 6.909], [2.788, 6.493, 10.421], [9.035, 7.789, 18.449], [5.288, 2.041, 10.004], [0.05, 9.358, 9.209], [6.217, 3.291, 9.623], [4.049, 9.606, 13.16], [5.841, 10.384, 11.72], [1.145, 8.429, 9.962], [6.69, 4.342, 7.119], [7.545, 0.778, 5.495], [4.416, 7.71, 6.224], [2.776, 3.269, 6.499], [7.212, 0.683, 11.613], [5.593, 3.934, 8.262], [2.401, 5.958, 5.941], [9.656, 5.201, 7.77], [9.346, 6.672, 7.16], [7.114, 2.204, 12.097], [8.824, 0.057, 6.223], [2.165, 3.55, 11.533], [9.88, 10.002, 12.138], [9.628, 8.56, 12.982], [1.202, 10.078, 6.316], [2.55, 5.073, 8.397], [4.798, 6.534, 8.541], [10.324, 6.236, 11.709], [2.942, 3.078, 10.159], [6.364, 1.635, 6.252], [6.238, 4.331, 10.847], [6.475, 1.238, 7.834], [7.166, 3.849, 12.114], [3.366, 1.736, 6.606], [7.773, 1.135, 8.818], [0.888, 9.844, 7.907], [2.367, 7.974, 10.922], [8.456, 7.984, 7.484], [6.737, 3.186, 6.007], [2.645, 4.694, 12.572], [7.658, 0.241, 10.114], [1.851, 8.677, 5.723], [4.873, 3.352, 20.154], [4.771, 1.926, 23.92], [7.707, 9.821, 18.43], [8.185, 8.69, 20.069], [4.723, 8.214, 20.244], [3.02, 0.777, 24.344], [4.087, 5.437, 15.04], [9.404, 8.002, 15.607], [3.017, 9.843, 22.817], [6.523, 9.842, 22.815], [3.071, 4.178, 20.699], [4.77, 3.179, 22.338], [9.758, 3.395, 16.407], [6.522, 8.469, 24.285], [10.02, 8.468, 24.296], [8.281, 8.431, 22.333], [7.884, 9.884, 15.716], [3.018, 6.03, 24.345], [6.447, 9.741, 20.683], [4.77, 0.454, 22.529], [10.018, 4.588, 22.821], [8.27, 5.706, 22.525], [6.521, 0.777, 24.343], [4.448, 6.742, 17.777], [8.138, 3.483, 20.216], [4.77, 7.176, 23.917], [3.419, 5.008, 17.025], [1.262, 8.43, 22.333], [8.272, 3.181, 22.336], [10.032, 9.289, 20.65], [8.213, 5.017, 18.572], [6.462, 1.541, 17.251], [1.269, 0.457, 22.528], [3.017, 4.59, 22.823], [4.769, 5.704, 22.53], [1.314, 3.557, 20.052], [4.614, 9.479, 18.601], [6.522, 3.218, 24.291], [7.979, 2.089, 15.276], [8.272, 0.457, 22.525], [6.573, 2.054, 20.242], [0.348, 6.422, 19.738], [1.269, 3.179, 22.341], [3.016, 8.469, 24.285], [6.52, 6.028, 24.344], [8.272, 1.924, 23.918], [6.52, 4.59, 22.82], [7.835, 3.226, 17.041], [4.771, 8.429, 22.333], [4.845, 4.325, 18.413], [0.155, 2.47, 13.914], [6.15, 0.537, 19.007], [3.057, 9.748, 20.733], [1.433, 1.683, 19.627], [3.0, 0.433, 16.902], [8.272, 7.176, 23.916], [9.998, 4.122, 20.679], [10.016, 3.216, 24.295], [1.312, 8.05, 20.227], [3.299, 8.321, 17.063], [1.267, 7.177, 23.918], [2.213, 6.63, 16.798], [10.017, 6.025, 24.345], [10.02, 9.838, 22.818], [10.02, 0.773, 24.346], [1.268, 5.705, 22.529], [6.366, 6.122, 17.992], [6.468, 4.548, 20.691], [6.509, 7.281, 19.759], [2.742, 0.349, 19.064], [3.02, 3.219, 24.296], [1.269, 1.923, 23.923], [10.466, 0.684, 16.102], [0.438, 7.247, 12.902], [4.436, 8.54, 15.501], [1.577, 8.788, 15.863], [1.856, 8.074, 12.414], [10.331, 5.917, 16.916], [8.419, 0.107, 12.576], [6.975, 7.476, 16.855], [6.9, 0.789, 15.719], [8.312, 8.763, 14.361], [1.49, 0.002, 15.921], [6.541, 4.66, 16.368], [1.954, 4.221, 15.587], [6.524, 4.312, 13.508], [8.583, 2.415, 18.668], [4.31, 1.583, 19.282], [2.453, 5.238, 14.209], [1.835, 9.054, 18.524], [9.652, 6.166, 18.498], [5.492, 4.312, 14.912], [3.883, 1.349, 15.529], [0.641, 4.378, 16.695], [1.709, 4.158, 18.126], [6.601, 8.662, 13.849], [9.758, 2.01, 15.297], [1.036, 6.423, 14.347], [5.346, 0.369, 14.959], [0.594, 7.257, 15.898], [8.271, 8.654, 17.017], [3.113, 7.154, 20.288]]}, "run_times": ["melt and quench of 2 cells with the learned potential PET-MAD, 64 runs (174 atoms): 3,056 to 6,190 s each on 4 vCPUs (AMD EPYC).", "r²SCAN relaxation, 128 runs (174 atoms): 103 to 1,002 s each on 16 vCPUs (AMD EPYC, Intel Xeon).", "HSE06 single point, 4 runs (174 atoms): 357 to 930 s each on 16 vCPUs (AMD EPYC, Intel Xeon)."]}